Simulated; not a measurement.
{"formula": "TlSrMnBr6", "space_group": "P-3", "property": "orbital make-up of the electronic states", "method": {"name": "r²SCAN+U+rVV10 (U = 1.7 eV on Mn), with Löwdin's projections of the states", "program": "our DFT code", "known_error": "In our tests on eleven compounds of Cr to Ni, VASP's U, which acts on other orbitals than our DFT code's, gave the d states 1 to 9 points more of the valence edge, in one made the lowest empty state another band's, and moved the d states' centre up by up to 0.4 eV and the anion's p down by up to 0.6 in the five where those were compared, while another choice of orbitals often changes a share by 10 to 60% of itself."}, "notes": ["Our DFT code projects the states on free atoms' orbitals, made orthogonal by Löwdin's method, and our own script averages over energy, so counts and shares are approximate.", "A shell's centre is the mean energy of the middle 80% of its filled states, over all its element's atoms, and its marks are the means around their 10% and 90% points. Its count includes its share of the bonds, so a formally empty shell has one too.", "Energies are from the valence-band top, and states are counted down to −12 eV, or −17 for Tl 6s, Tl 6p and Br 4p. A shell may have gaps between its marks, so its centre is a mean and needn't be a level. Weight in a distant band can pull a mark far out, and the centre too.", "The U lowers the filled states of the shell that it acts on and raises the empty ones, so these figures depend on its size.", "The shares of the highest filled and the lowest empty state are means over any states that are degenerate with them. Those within 0.3 eV can differ, since a flatter band nearby can outweigh that state.", "The rest of the states lies in shells that aren't named, such as most elements' outer s, or in no orbital, as between the atoms. Most metals' empty p shells aren't projected on, so their neighbours' counts and shares take in part of that weight.", "The empty d shell of Sr is projected on for the shares, and not for the counts.", "The d shell of Sr is wide enough to take in part of the neighbours' states, so its weight in the filled states can be too high.", "These states are calculated without spin–orbit coupling, which would split Br 4p and Tl 6p.", "The remaining notes are on the crystal's structure and ground state.", "In our tests on five chlorides and bromides, the gap in r²SCAN with a U was up to 1.5 eV too narrow.", "r²SCAN+U+rVV10 can choose the wrong magnetic order, or give one to a crystal that really has none."], "structure": {"cell": {"a": 7.315, "c": 12.731}, "sites": [["Tl", "1a", 0, 0, 0], ["Tl", "1b", 0, 0, 0.5], ["Sr", "2d", "1/3", "2/3", 0.2172], ["Mn", "2d", "1/3", "2/3", 0.7348], ["Br", "6g", 0.01, 0.383, 0.6384], ["Br", "6g", 0.0599, 0.7091, 0.8831]], "relaxed_in": "r²SCAN+U+rVV10 (U = 1.7 eV on Mn)", "starting_structure": "a calculated one from the Alexandria database"}, "values": {"filled_shells": {"Tl 6s": {"electrons_per_atom": 1.6, "centre_eV": -4.2, "lower_mark_eV": -7.3, "upper_mark_eV": -0.2}, "Tl 6p": {"electrons_per_atom": 1.1, "centre_eV": null, "lower_mark_eV": null, "upper_mark_eV": -1.4}, "Mn 3d": {"electrons_per_atom": 5.2, "centre_eV": -3.27, "lower_mark_eV": -4.0, "upper_mark_eV": -1.0}, "Br 4p": {"electrons_per_atom": 5.6, "centre_eV": -1.82, "lower_mark_eV": -3.5, "upper_mark_eV": -0.6}}, "shares_within_0.3_eV_of_the_valence_band_top_percent": {"Br 4p": 71, "Tl 6s": 15, "Mn 3d": 10, "Sr 4d": 1, "Tl 6p": 1, "the rest": 2}, "shares_within_0.3_eV_of_the_conduction_band_bottom_percent": {"Br 4p": 54, "Tl 6s": 35, "Mn 3d": 4, "Sr 4d": 2, "Tl 6p": 1, "the rest": 5}, "shares_of_the_highest_filled_state_percent": {"Br 4p": 71, "Tl 6s": 19, "Mn 3d": 7, "Sr 4d": 1, "the rest": 2}, "shares_of_the_lowest_empty_state_percent": {"Br 4p": 56, "Tl 6s": 35, "Mn 3d": 1, "the rest": 9}}, "ground_state": {"method": "r²SCAN+U+rVV10", "program": "our DFT code", "energy_above_hull_meV_per_atom": 85, "magnetic_order": "antiferromagnetic"}, "notes_on_the_results": {"notes": ["Part of Tl 6p lies far down, among the s bands, which pull its lower mark down to −14.5 eV, and can pull its centre too, which comes out at −5.88 eV, so neither is given as a value.", "The remaining notes are on the crystal's structure and ground state.", "The crystal's relaxation began in space group P-31c with 18 atoms in the primitive cell, and didn't keep that symmetry.", "Against the structure on which the magnetic orders were first compared, the lowest one's relaxation shifts atoms by up to 0.42 Å."]}, "run_times": {"this_property": ["Our DFT code, r²SCAN+U+rVV10 single point with density of states, 2 runs (36 atoms, 75 k-points, 243-point k-mesh for the density of states, spin-polarised): 16 to 21 min each on 16 vCPUs (Intel Xeon).", "Of these, the runs added for the analysis of the shells (methods run: r²SCAN+U+rVV10) used 5.5 vCPU-hours.", "Of these, the runs added for the analysis of the band edges (methods run: r²SCAN+U+rVV10) used 4.3 vCPU-hours.", "A calculation may also rest on runs that weren't added for it."]}}